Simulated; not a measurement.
{"formula": "Ti3Mn3Ge2Si", "space_group": "P-62m", "property": "optical response and colour of a metal", "method": {"name": "r²SCAN", "program": "dft", "known_error": "In our tests on 21 metals, its reflectance near 633 nm missed the measured one by 4 percentage points in the median, but by 19 to 28 in copper, TiN and AuAl₂, and in an earlier test by 38 in VN."}, "notes": ["The spectrum is that of independent particles, without local fields or spin–orbit coupling. The free electrons' damping isn't calculated, but taken as 0.1 eV. The transitions between bands are smeared by 0.1 eV, and their lifetimes, which would smooth peaks and dips, are left out.", "A reflectance is a flat surface's at normal incidence, and the colour is that of its mirror reflection in daylight. They and ε are means over polarisations. The film is free-standing and has that mean ε, and the sunlight is AM1.5G. The sphere is far smaller than the wavelength, and a value for a range is a mean over photon energy. The dip is the lowest clear local minimum from 390 to 750 nm, and its place is only rough.", "These are the figures of the magnetic order that is given, and can change much with that order. The plasma energy and colour can be far off if the moments are false.", "The lowest plasmon is taken as the first energy at which ε₁ rises through zero with an ε₂ under 2, or under 5 if that zero is sharp. The strongest peak of energy loss can lie far higher. Over 8 eV ε₁ often grazes zero, so the plasmon can be many eV wide, and another zero could have counted. Its energy hasn't been tested against measurement.", "The remaining notes are on the crystal's structure and ground state.", "r²SCAN can give a metal moments that are too large, or that the real one lacks, and can choose the wrong order.", "r²SCAN's large moments on Mn made several metals' volumes over 5% too large in our tests."], "values": {"unscreened_plasma_energy_of_free_electrons_eV": 2.18, "least_unscreened_plasma_energy_over_polarisations_eV": 1.5, "polarisation_of_plasmon_and_onset": "along c", "lowest_plasmon_eV": 18.52, "interband_onset_eV": null, "reflectance_percent": {"450 nm": 48, "550 nm": 47, "633 nm": 56, "650 nm": 56}, "permittivity_at_633_nm": {"ε1": -0.01, "ε2": 24}, "dip_in_reflectance": {"wavelength_nm": 510, "reflectance_percent": 44}, "interband_ε2": {"0.5 eV": 41, "0.75 eV": 40, "1 eV": 33, "1.25 eV": 26, "1.5 eV": 24, "2 eV": 22, "3 eV": 15, "5 eV": 8.4}, "plasmonic_quality_−ε1/ε2_at_633_nm": 0.0, "colour_CIELAB": {"L*": 76, "a*": 8, "b*": 2, "C*": 8}, "sunlight_absorbed_by_an_opaque_piece_percent": 46, "daylight_through_a_10_nm_film_percent": 27, "width_of_hyperbolic_range_eV": 0.0, "absorption_of_a_small_sphere_in_water_um2_per_um3": {"400 to 700 nm": 14, "700 to 1350 nm": 4.6}, "mean_interband_ε2_from_800_to_2500_nm": 33}, "structure": {"cell": {"a": 6.546, "c": 3.599}, "sites": [["Ti", "3f", 0.41, 0, 0], ["Mn", "3g", 0.7542, 0, 0.5], ["Ge", "2d", "1/3", "2/3", 0.5], ["Si", "1a", 0, 0, 0]], "relaxed_in": "r²SCAN", "starting_structure": "a calculated one from the Open Quantum Materials Database"}, "ground_state": {"method": "r²SCAN", "program": "dft", "energy_above_hull_meV_per_atom": 0, "magnetic_order": "ferrimagnetic"}, "notes_on_the_results": {"notes": ["The free electrons' plasma energy is 2.18 eV (1.5 across c and 3.1 along c). The plasmon is given for light polarised along c, where the crystal conducts best. That polarisation's ε₁ first rises through zero at 1.14 eV, but with an ε₂ of 22 that is too damped to count as a plasmon. The lowest zero that is sharp, or has little loss, is the plasmon at 18.52 eV.", "For light polarised along c, the ε₂ of the transitions between bands is already over 1 at 0.3 eV, the lowest energy that is looked at, so no onset is given. A clear window, in which it stays under 1 just above the plasmon, is looked for only where the plasmon lies under 5 eV.", "At 633 nm, by axis, ε is −0.79 + 26i across c and 1.5 + 20i along c. Depending on the polarisation, it reflects 58% across c and 52% along c, a contrast of 6 points.", "The absorption of a small sphere of it in water has no strong, clear peak between 0.5 and 5 eV, but rises to 47 μm² per μm³ by 5 eV. The sphere's plasmon needs ε₁ near −3.5 and a small ε₂.", "From 2.93 eV to 3.95 eV, ε₁ is negative for one polarisation and positive for another, and that is the widest of several such stretches. But to count as hyperbolic it has to be larger in size than ε₂ in both, and no such range is 0.05 eV wide. Within that stretch it comes nearest at 3.40 eV, where ε is −2.0 + 12i across c and 4.1 + 15i along c."]}, "run_times": {"this_property": ["r²SCAN single point with independent-particle optics (9 atoms, 896 k-points, 72 empty bands, k·p interpolation between the k-points, spin-polarised): 64 min on 4 vCPUs (AMD EPYC)."]}}